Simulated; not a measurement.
{"formula": "Li9Co7O16", "space_group": "P-1", "property": "altermagnetism and spin splitting", "method": {"name": "r²SCAN+U (U = 2.3 eV on Co)", "program": "dft", "known_error": "Its classing of a given order agreed with a second analysis for all 137 antiferromagnets in our tests, so it is as sure as the calculated order and structure."}, "notes": ["These values belong to the calculated collinear order, which may well not be the real one, and another order would have others.", "The remaining notes are on the crystal's structure and ground state.", "In our tests on oxides, the gap in r²SCAN with a U missed measured ones by 0.5 eV on average, and was about as often too wide as too narrow.", "r²SCAN+U can choose the wrong magnetic order, or give one to a crystal that really has none."], "structure": {"cell": {"a": 6.323, "b": 6.352, "c": 7.427, "alpha": 75.43, "beta": 65.25, "gamma": 71.69}, "sites": [["Li", "1a", 0, 0, 0], ["Li", "2i", 0.0558, 0.4319, 0.8268], ["Li", "2i", 0.1875, 0.3134, 0.4346], ["Li", "2i", 0.2997, 0.1856, 0.0617], ["Li", "2i", 0.432, 0.059, 0.691], ["Co", "1h", 0.5, 0.5, 0.5], ["Co", "2i", 0.1252, 0.8758, 0.6256], ["Co", "2i", 0.2472, 0.7544, 0.2456], ["Co", "2i", 0.3739, 0.626, 0.8753], ["O", "2i", 0.0531, 0.7204, 0.8889], ["O", "2i", 0.0724, 0.1518, 0.7128], ["O", "2i", 0.176, 0.6115, 0.5164], ["O", "2i", 0.2035, 0.0178, 0.3493], ["O", "2i", 0.2946, 0.4865, 0.1481], ["O", "2i", 0.3446, 0.8795, 0.9828], ["O", "2i", 0.4272, 0.3562, 0.7707], ["O", "2i", 0.4538, 0.7673, 0.6022]], "relaxed_in": "r²SCAN+U (U = 2.3 eV on Co)", "starting_structure": "a calculated one from the Materials Project"}, "values": {"is_altermagnet": false, "largest_spin_moment_within_a_sphere_μB": 0.89}, "ground_state": {"method": "r²SCAN+U", "program": "dft", "energy_above_hull_meV_per_atom": 9, "magnetic_order": "antiferromagnetic"}, "notes_on_the_results": {"notes": ["In the calculated order, spins are opposed in all of the Co3–Co3 pairs at 4.87 Å and in all at 4.90 Å. An element's sites are numbered as they come in the structure. The real crystal's pattern can be another.", "It isn't an altermagnet, since an inversion takes one spin's atoms to the other's, which makes the two spins' bands the same at every k-point. None of the orders that were searched is one."]}}